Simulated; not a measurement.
{"formula": "Co2NiRh5", "space_group": "I4/mmm", "property": "Bader charges", "method": {"name": "r²SCAN, with Bader's analysis of the density", "program": "our DFT code", "known_error": "In our tests on over 100 crystals, our DFT code's and VASP's mean charges of an element differed by 0.01 e in the median, and by about 0.3 e at most, in perchlorates, where our DFT code's match a calculation with all the electrons."}, "notes": ["A Bader charge is not an oxidation state: in a salt it's usually smaller, and in an alloy it also counts how the atoms share the space.", "Our own script averages the atoms' charges, and gives any maximum of the density on a bond between two like atoms of a non-metal or metalloid to those atoms.", "Electrons between the atoms, as in an electride, count as an atom's unless the density has a maximum there.", "The remaining notes are on the crystal's structure and ground state.", "r²SCAN puts the magnetic metals Cr, Fe and Co too low in energy beside many of their compounds, so one that has been made can seem unstable, most of all where that element is among its competing phases.", "r²SCAN can give a metal moments that are too large, or that the real one lacks, and can choose the wrong order."], "caution": "The crystal's structure or ground state is in some doubt; see the notes after the results.", "values": {"mean_charges_e": {"Co": 0.47, "Ni": 0.15, "Rh": -0.22}, "mean_basin_volumes_Å3": {"Co": 10.2, "Ni": 10.9, "Rh": 14.4}}, "structure": {"cell": {"a": 5.33, "c": 7.299}, "sites": [["Co", "4c", 0, 0.5, 0], ["Ni", "2a", 0, 0, 0], ["Rh", "2b", 0, 0, 0.5], ["Rh", "8f", 0.25, 0.25, 0.25]], "relaxed_in": "r²SCAN", "starting_structure": "a calculated one from the Alexandria database"}, "ground_state": {"method": "r²SCAN", "program": "our DFT code", "energy_above_hull_meV_per_atom": 41, "magnetic_order": "ferromagnetic"}, "notes_on_the_results": {"notes": ["The remaining notes are on the crystal's structure and ground state.", "The ground state leaves out spin–orbit coupling, which is strong on Rh, and can change or remove the moments, and with them the order and any gap."]}, "run_times": {"this_property": ["Our DFT code, r²SCAN single point with Bader charges (8 atoms, 10×10×10 k-mesh, spin-polarised): 74 s on 4 vCPUs (AMD EPYC)."]}}